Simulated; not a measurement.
{"formula": "TlCoPaS3", "space_group": "Cmcm", "property": "magnetic ground state among collinear orders", "method": {"name": "r²SCAN", "program": "dft", "known_error": "On compounds of Ce, Yb and the actinides in our tests, it told rightly whether a magnet has a net moment or is an antiferromagnet in 29 of 41, and gave moments to 30 of 43 that have no magnetic order. Its competing phases and elements may have used any of our builds. Put on one zero, their energies agreed within 0.13 meV per atom in nine of ten, but about one magnetic run in fifty ended in another state."}, "notes": ["The moments are spins alone, and a site's is that within a sphere whose radius is about 0.4 of its atom's shortest bond.", "A label such as S1 counts that element's sites, in the structure's order.", "The values with spin–orbit coupling rest on a further run, with no atom moved and the spins started along c. All the others leave it out.", "Few compounds of Pa have been made, so a missing competing phase is likelier than usual.", "A partly filled 5f shell has several states in r²SCAN, and a calculation can end in one that is up to 0.1 eV per atom above the lowest, with another gap and another ranking of the magnetic orders.", "The moments on protactinium are the spins alone, without the orbital moment, which opposes the spin and is usually as large or larger. The real moments on protactinium, and their order, may be quite different, or they may vanish.", "Without a U, r²SCAN can turn an insulating sulfide or selenide with moments into a metal, as r²SCAN did GaV₄S₈ in our tests, though most such metals had no gap in HSE06 either.", "r²SCAN can give a metal moments that are too large, or that the real one lacks, and can choose the wrong order.", "r²SCAN puts the magnetic metals Cr, Fe and Co too low in energy beside many of their compounds, so this crystal's energy above the hull may be too high."], "caution": "Some of these results are doubtful; see the notes after them.", "structure": {"cell": {"a": 3.804, "b": 14.631, "c": 10.099}, "sites": [["Tl", "4c", 0, 0.2535, 0.25], ["Co", "4c", 0, 0.5332, 0.25], ["Pa", "4a", 0, 0, 0], ["S", "4c", 0, 0.9378, 0.25], ["S", "8f", 0, 0.3757, 0.5669]], "relaxed_in": "r²SCAN", "starting_structure": "a calculated one from the Alexandria database"}, "values": {"magnetic_order": "ferrimagnetic", "kind_of_order_is_decided_in_this_method": false, "net_moment_μB_per_formula_unit": 1.0, "magnetisation_T": 0.083, "site_moments_μB": {"Co": 1.71, "Pa": -0.55, "S1": 0.04}, "spin_polarisation_at_fermi_level_percent": -100, "whole_band_gap_of_the_insulating_spin_eV": 1.81, "with_spin_orbit": {"sizes_of_spin_moments_μB": {"Co": 1.69, "Pa": 0.5}, "net_spin_moment_μB_per_formula_unit": 1.03}, "without_it_on_the_same_k_points": {"sizes_of_spin_moments_μB": {"Co": 1.71, "Pa": 0.55}, "net_spin_moment_μB_per_formula_unit": 1.0}, "list_of_orders": [{"order": "parallel spins on Co with Pa opposed", "energy_meV_per_magnetic_atom": 0}, {"order": "spins opposed in all of the Co–Pa pairs at 3.20 Å, none of the Co–Co pairs at 5.14 Å and none of the Co–Pa pairs at 7.28 Å", "energy_meV_per_magnetic_atom": 0.1}, {"order": "spins opposed in all of the Co–Pa pairs at 3.20 Å, half of the Co–Co pairs at 5.14 Å and all of the Co–Pa pairs at 7.28 Å (0.6 μB on only half of the Pa)", "energy_meV_per_magnetic_atom": 16.4}]}, "ground_state": {"method": "r²SCAN", "program": "dft", "energy_above_hull_meV_per_atom": 1}, "notes_on_the_results": {"notes": ["By their coarse meshes of k-points, the list's energies can be several meV off.", "The polarisation is averaged over about 0.1 eV, and is negative since it favours the minority spin.", "The magnetic order is undecided, since the lowest states are too close to rank with confidence. One of them has opposed spins and no net moment, and the values are for another. Spins are opposed in all of the Co–Pa pairs at 3.20 Å and in none of the Co–Co pairs at 3.80 Å. The pairs that S bridges at over 140° are Pa–S–Pa at 5.05 Å (140°), all parallel.", "This is the lowest state found from 16 collinear starts. The list's distances and energies, per Co or Pa atom, are from rougher runs with fewer k-points, on the structure relaxed from parallel spins. With the full k-points, and relaxed only where that promised a gain, the best other state whose large spins aren't parallel lies 0.2 meV per Co or Pa atom higher. The list leaves out further states, from +16.6 up.", "It is a half-metal, with its gap in the majority spin. r²SCAN puts the filled 5f levels of protactinium too high and the empty ones too low, which can close a gap, and then makes its magnetic order and spin polarisation unreliable."]}}